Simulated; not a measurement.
{"formula": "VO2", "space_group": "I4/m", "property": "Bader charges", "method": {"name": "r²SCAN+U (U = 1 eV on V), with Bader's analysis of the density", "program": "our DFT code", "known_error": "In our tests on over 100 crystals, our DFT code's and VASP's mean charges of an element differed by 0.01 e in the median, and by about 0.3 e at most, in perchlorates, where our DFT code's match a calculation with all the electrons."}, "notes": ["Sites are numbered by element in the order of the structure's list, and are given only where an element's atoms differ by 0.05 e or more.", "A Bader charge is not an oxidation state: in a salt it's usually smaller, and in an alloy it also counts how the atoms share the space.", "Our own script averages the atoms' charges, and gives any maximum of the density on a bond between two like atoms of a non-metal or metalloid to those atoms.", "The remaining notes are on the crystal's structure and ground state.", "r²SCAN+U can choose the wrong magnetic order, or give one to a crystal that really has none.", "A U can give moments to a compound with one d electron that really has none, as it does the metal SrVO₃, and VO₂, whose ions really pair."], "caution": "The crystal's structure or ground state is in some doubt; see the notes after the results.", "structure": {"cell": {"a": 9.791, "c": 3.011}, "sites": [["V", "8h", 0.1509, 0.3306, 0], ["O", "8h", 0.1591, 0.7923, 0], ["O", "8h", 0.1665, 0.5294, 0]], "relaxed_in": "r²SCAN+U (U = 1 eV on V)", "starting_structure": "a calculated one from the Alexandria database"}, "values": {"mean_charges_e": {"V": 2.21, "O": -1.1}, "charges_of_unlike_sites_e": {"O1": -1.05, "O2": -1.15}, "mean_basin_volumes_Å3": {"V": 7.0, "O": 13.1}}, "ground_state": {"method": "r²SCAN+U", "program": "our DFT code", "energy_above_hull_meV_per_atom": 60, "magnetic_order": "ferromagnetic"}, "notes_on_the_results": {"notes": ["The basins leave out 8% of the cell, where the density is under 0.001 electrons per bohr³.", "The remaining notes are on the crystal's structure and ground state.", "The crystal lies 60 meV per atom above another structure of this formula, one from our own calculations in space group P2_1/c.", "Another structure of this formula, a measured one (COD 3000344) in space group P2_1/c, lies 51 meV per atom below the crystal.", "The gap depends on the magnetic order: on the k-points of the final runs in r²SCAN+U, an order with opposed spins at +7.9 meV per V has a gap about 0.4 eV wider than the given order's."]}, "run_times": {"this_property": ["Our DFT code, r²SCAN+U single point with Bader charges (12 atoms, 320 k-points, spin-polarised): 16 s on 16 vCPUs (AMD EPYC)."]}}